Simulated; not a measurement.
{"formula": "Ba3Al2Si2", "space_group": "Immm", "property": "vacancy", "of": {"defect": "Ba vacancy", "site": ["Ba", "4j", 0.5, 0, 0.1846], "charge": 0}, "method": {"name": "r²SCAN supercell, relaxed in a fixed cell", "program": "dft", "known_error": "In 25 pure metals the vacancy's energy was 0.3 eV from the measured one on average and up to 1.1 eV off; no alloy or metallic compound was checked, and of magnetic compounds only two oxides, whose O vacancies were 0.3 and 0.9 eV too high."}, "notes": ["It is in a supercell of 56 atoms that repeats every 10.0 Å.", "Its cell was run without spin, so no moment was looked for.", "In the compound the chemical potential of Ba is at most its element's, and wherever it is lower, the vacancy costs less by as much.", "An element's sites are numbered in the order in which the structure lists them."], "caution": "The crystal's structure or ground state is in some doubt; see the notes after the results.", "structure": {"cell": {"a": 4.309, "b": 5.149, "c": 19.971}, "sites": [["Ba", "2a", 0, 0, 0], ["Ba", "4j", 0.5, 0, 0.1846], ["Al", "4i", 0, 0, 0.4348], ["Si", "4j", 0.5, 0, 0.3667]], "relaxed_in": "r²SCAN", "starting_structure": "a measured one from the Crystallography Open Database"}, "values": {"formation_energy_with_its_atom_put_in_its_element_eV": 2.09, "the_same_with_no_atom_moved_eV": 2.49, "element_as": "bcc Ba (space group Im-3m)", "change_of_net_moment_muB": null}, "ground_state": {"method": "r²SCAN", "program": "dft", "energy_above_hull_meV_per_atom": 0, "magnetic_order": "none"}, "notes_on_the_results": {"notes": ["Of the sites that DFT relaxed, the cheapest is Ba2.", "Relaxing moves the nearest atoms: 2 Al by 0.07 Å inwards; 5 Si by 0.15 Å outwards on average.", "A learned potential (PET-OMat) gave DFT its first guesses, and found no other low minimum by pushing the atoms around this vacancy. Also relaxed: Ba1, 0.97 eV higher (its largest move is Ba's 0.15 Å). That comparison is only on the relaxation's coarser k-points.", "The remaining notes are on the crystal's structure and ground state.", "Its volume ends 6% larger than in the measured structure from which it began, which is beyond the usual error."]}, "run_times": {"this_property": ["The learned potential PET-OMat, relaxations of a supercell with a vacancy (55 atoms, 2 defect positions): 33 s on 16 vCPUs (AMD EPYC).", "r²SCAN relaxation in a fixed cell, 3 runs (8 k-points): from 17 s (55 atoms, 4 steps) to 27 s (55 atoms, 5 steps) on 16 vCPUs (AMD EPYC), summing to 70 s.", "r²SCAN single point, 4 runs: from 13 s (55 atoms, 8 k-points) to 87 s (55 atoms, 108 k-points) on 16 vCPUs (AMD EPYC), summing to 2.3 min.", "r²SCAN single point (7 atoms, 64 k-points): 7 s on 4 vCPUs (AMD EPYC).", "Together these used 64 vCPU-minutes.", "Its runs, timed or not, include those on the perfect crystal, but not any shared ones behind its element's energy."]}}